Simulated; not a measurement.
{"formula": "Li4Yb(BO3)2", "space_group": "Pnnm", "property": "plasma frequency and Fermi velocity", "method": {"name": "r²SCAN", "program": "The DFT code and BoltzTraP2 26.3.1", "known_error": "In our tests on 28 metals, its plasma frequencies missed the measured ones by 13% in the median and were mostly too high, most of all in the magnets Fe and FeSn, at 1.7 and 2.6 times the measured."}, "notes": ["BoltzTraP2 interpolated the bands from 344 irreducible k-points. The sums over the Fermi surface are at 300 K, without spin–orbit coupling. The plasma frequency is Drude's, unscreened. All electrons are taken to have one mean free path λ, which isn't calculated. Correlations that make electrons heavier are left out.", "The remaining notes are on the crystal's structure and ground state.", "r²SCAN binds trivalent Yb too weakly, by about 0.6 eV for each Yb atom beyond its usual error, and divalent YbCl₂ by 0.4, in our tests against measurement."], "caution": "Some of these results are doubtful; see the notes after them.", "values": {"plasma_frequency_eV": 0.66, "rms_fermi_velocity_1e5_m_per_s": 1.34, "resistivity_times_mean_free_path_1e-16_ohm_m2": 326, "lowest_plasma_frequency_eV": 0.59, "highest_plasma_frequency_eV": 0.78, "resistivity_times_mean_free_path_along_best_axis_1e-16_ohm_m2": 246, "resistivity_times_mean_free_path_along_worst_axis_1e-16_ohm_m2": 394}, "structure": {"cell": {"a": 8.085, "b": 9.208, "c": 3.494}, "sites": [["Li", "4g", 0.1681, 0.4521, 0], ["Li", "4g", 0.4862, 0.802, 0], ["Yb", "2a", 0, 0, 0], ["B", "4g", 0.2272, 0.7106, 0], ["O", "4g", 0.0708, 0.6515, 0], ["O", "4g", 0.2543, 0.8592, 0], ["O", "4g", 0.3634, 0.6189, 0]], "relaxed_in": "r²SCAN", "starting_structure": "a guess, made by putting other elements into another crystal's structure, and relaxing or resizing it with learned potentials"}, "ground_state": {"method": "r²SCAN", "program": "dft", "energy_above_hull_meV_per_atom": 19, "magnetic_order": "none"}, "notes_on_the_results": {"notes": ["The plasma frequency is 0.78 eV along c, 0.59 along b and 0.59 along a, with a root mean square of 0.66. On their own k-mesh, these sums have 0.093 states per eV and atom at the Fermi level.", "The resistivity times λ is 246 × 10⁻¹⁶ Ω m² along c, 385 along b and 394 along a, with a harmonic mean of 326.", "r²SCAN puts ytterbium's filled 4f states too high, so the real crystal may be a semiconductor, with no Fermi surface.", "In this method it has few carriers, whose number rests on a slight overlap of the bands, so these figures are only rough.", "The remaining notes are on the crystal's structure and ground state.", "r²SCAN puts ytterbium's filled 4f states too high, which often closes a gap. In that functional the crystal's electrons nearly fill whole bands, so the real one may well be a semiconductor.", "Spin–orbit coupling takes the ground state's density of states at the Fermi level from 0.12 to 0.00 per eV per atom."]}, "run_times": {"this_property": ["r²SCAN single point with band energies, 5 runs (26 atoms, 192 k-points): from 12 s (bands at 320 k-points) to 19 s (bands at 147 k-points) on 16 vCPUs, summing to 69 s.", "BoltzTraP2, band interpolation and Boltzmann transport, 3 runs (26 atoms, 16 bands): from 4 s (65 irreducible k-points) to 4 s (344 irreducible k-points) on 4 vCPUs (AMD EPYC), summing to 12 s.", "Together these used 19 vCPU-minutes."]}}